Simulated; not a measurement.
{"what": "Modifying a surface, as before an etch: added HF, on bare Si₀.₅Ge₀.₅(100), with buckled dimers (p(2×2))", "coverage": "1 HF molecule in the cell, which is 0.8 per nm², or 1/8 for each (1×1) cell of the unreconstructed face", "series": "The coverage changes, through 1, 2, 4, 6 and 8 in the cell.", "method": "Plane-wave PAW DFT in our DFT code, with a smooth cutoff centred on 570 eV, a Γ-centred 3×3 mesh, a dipole correction, and Gaussian smearing of 0.02 eV, extrapolated to zero. Slabs and gases were relaxed in r²SCAN+rVV10. RPBE, rev-vdW-DF2 and HSE06 are single points on the r²SCAN+rVV10 structures and lattice, and of those only rev-vdW-DF2 has dispersion. The cell keeps the untreated lattice, so a modified layer can be strained. Energies have no zero-point, thermal or spin–orbit terms, and none is a barrier. Each slab's energy had a search for lower electronic states, spin-polarised ones included (a lighter one in HSE06). Each gas is the lowest of a few shapes, in each functional's own lowest spin, which needn't be the measured ground state.", "starting_surface": "Ge₂₈H₁₆Si₂₈, over 122.5 Å². The slab was cut from the bulk crystal, with 7 atomic layers and an H-capped back. The lowest 2 layers and their H are held. The alloy is one random arrangement, with each layer half Ge and every dimer Si–Ge, whereas Ge gathers at a real face.", "search": "Basin hopping with short anneals, on the learned potentials PET-MAD-XS and PET-MAD-S (1.6), which have no spin, tried 4,433 structures, with the added atoms on the surface, in its bonds and beneath it. The lowest structures with other added elements were also tried here, first on a learned potential. The structure shown was missed by this coverage's own search, and made from the lowest with another element in the added one's place. The surface's own atoms could move, but none was added or lost. A structure didn't count if a molecule had come off (but for a hydride that hydrogen bonds hold), if two like added atoms had bonded, if one lay among the held atoms, or if it stood over 6 Å above the starting top. Nor did a plain overlayer beneath which Si and Ge had changed places, though in r²SCAN+rVV10 two such exchanges together lowered the bare face's mean reaction energies with H, F, Cl and Br by 1 to 14% (0.06 to 0.77 eV a cell). DFT calculated 12 of them and relaxed 10, with PET-MAD-S choosing the optimiser's steps. The lowest in this cell needn't be the real surface's form, nor one that it can reach.", "known_errors": "This kind's check against measurements passed for structures, and missed for energies and levels. In r²SCAN+rVV10, 25 bond lengths of adatoms on metals, Si and Ge were off by a mean 1.3% (0.03 Å), and the commonest site was right in all 30 layers, though for I on Ni(100) the lowest structure was a rebuilt one, and not the measured overlayer. It overbound H, O, Cl and I on metals by a mean 12% of the bond to the free atom (0.41 eV in 14 cases, against a mark of 8%), and by 28% in the four with a halogen. On those 14, rev-vdW-DF2 erred by 12% and RPBE by 5%. They take the lowest calculated coverage, which can be below the measured one. In r²SCAN+rVV10, eight changes of a work function, ionisation energy or electron affinity were off by a mean 38% (0.51 eV, against a mark of 25%), and 11 of 12 measured signs were right. The largest error was 87% (2.6 eV), for O on diamond, where the search found a rebuilt layer that the real surface needn't have. No binding energy was checked on a semiconductor. Against nine measured enthalpies of reactions among main-group gases, the bare electronic energies were off by a mean 2% (0.16 eV) in r²SCAN+rVV10, 8% in RPBE, 5% in rev-vdW-DF2 and 2% in HSE06. Against four of tungsten's fluorides, which also lack spin–orbit coupling, r²SCAN+rVV10 overbound by a mean 7% (0.9 eV). Removal energies haven't been checked against measurements, and aren't etch rates. They can jump by several eV between coverages, with how well the hole heals. Of about 1,600 whose remaining atoms another calculation also reached, a fifth were over 10% lower with the rest in its lowest known form. RPBE's removal energies can be far below the others'. In one test each on Si, TiN and HfO₂, relaxing the slabs in RPBE at its own volume raised them by 1, 5 and 19% (up to 0.65 eV), which closed under a fifth of that difference. A second search, twice as hard and from another seed, ended over 0.05 eV a cell above or below the first in 3 of 78 plain overlayers, and in 33 of 76 rebuilt layers. Those 33 differed by a median 3% of the mean reaction energy (0.04 eV), and four by over 10%. On the same structures and one k-point, VASP differed from our DFT code by a mean 0.7% in both 173 reaction energies (0.01 eV) and 100 removal energies (0.03 eV).", "lowest_structure_in_r²SCAN+rVV10": "The added atoms lie on the surface, and break none of its back bonds. Still whole: 0 of the 1 HF.", "reaction_energies_eV (negative is downhill)": [{"reaction": "HF(g) → HF(surface, split or whole)", "mean_from_the_starting_surface": {"r²SCAN+rVV10": -2.64, "RPBE": -1.98, "rev-vdW-DF2": -2.24, "HSE06": -2.44}, "methods_on_its_sign": "they agree"}], "taking_off_an_atom": {"about": "The energy to take one atom of the surface into the gas, alone or with ligands from within 5 Å. PET-MAD-S ranked up to 12 unlike atoms that have enough within that reach, mostly with only their own and the nearest others, and DFT relaxed what the easiest of those left behind. That had no further search, so each value is an upper bound on its reaction's energy in this cell. A lone atom was taken from a modified site. Bonds and moves are net changes, since a like atom can drop into the hole. Only these products were tried.", "from_this_surface": [{"leaves_as": "SiF(g)", "its_unpaired_electrons_in_r²SCAN+rVV10": 1, "energy_eV": {"r²SCAN+rVV10": 5.64, "RPBE": 4.51, "rev-vdW-DF2": 4.88, "HSE06": 5.5}, "methods_on_the_sign": "they agree", "bonds_cut": {"Ge–Si": 3}, "its_ligands": "It had 1 of its 1 ligand already.", "atoms_tried": 4, "largest_move_of_the_rest_Å": 1.58, "with_the_rest_in_its_lowest_known_form": {"about": "Another calculation reached a lower structure of the remaining atoms, by taking SiH off the surface with added H (2 in the cell). Getting there from this one may take several hops, which weren't calculated.", "energy_eV": {"r²SCAN+rVV10": 5.15, "RPBE": 4.18, "rev-vdW-DF2": 4.52, "HSE06": 4.97}}}, {"leaves_as": "GeH(g)", "its_unpaired_electrons_in_r²SCAN+rVV10": 1, "energy_eV": {"r²SCAN+rVV10": 5.61, "RPBE": 4.57, "rev-vdW-DF2": 5.02, "HSE06": 5.42}, "methods_on_the_sign": "they agree", "bonds_cut": {"Ge–Ge": 2, "Ge–Si": 2, "Ge–H": 1}, "net_bonds_gained_by_the_rest": {"Ge–Si": 1}, "its_ligands": "It had none of its 1 ligand, and took 1 from other atoms.", "atoms_tried": 5, "largest_move_of_the_rest_Å": 2.39}], "from_the_starting_surface": [{"leaves_as": "Si(g)", "its_unpaired_electrons_in_r²SCAN+rVV10": 2, "energy_eV": {"r²SCAN+rVV10": 5.72, "RPBE": 4.77, "rev-vdW-DF2": 5.21, "HSE06": 5.53}, "methods_on_the_sign": "they agree", "bonds_cut": {"Ge–Si": 3}, "atoms_tried": 8, "largest_move_of_the_rest_Å": 0.72}, {"leaves_as": "Ge(g)", "its_unpaired_electrons_in_r²SCAN+rVV10": 2, "energy_eV": {"r²SCAN+rVV10": 5.24, "RPBE": 4.19, "rev-vdW-DF2": 4.74, "HSE06": 4.98}, "methods_on_the_sign": "they agree", "bonds_cut": {"Ge–Ge": 3, "Ge–Si": 1}, "net_bonds_gained_by_the_rest": {"Ge–Si": 1}, "atoms_tried": 8, "largest_move_of_the_rest_Å": 2.6}]}, "the_modified_layer": {"about": "All in r²SCAN+rVV10, as means over each group. For the surface's own atoms, two numbers are the values before and after the modification. Bonds are judged by distance. A back bond joins two of the starting surface's atoms, other than H and terminal groups, and counts as broken once it's 25% longer or another atom has gone into it. ICOHP (more negative for a stronger covalent bond, and not a bond energy) and the bond order ICOBI come from our DFT code's own, still provisional projection, and compare only between bonds of the same elements. Bader's charges are left out where their basins are in doubt. Löwdin's depend on the projection, and show only trends.", "added_atoms": [{"atoms": "1 F, bonded to 1 Si", "height_over_those_Å": 1.52, "Bader_charge_e": -0.88, "Löwdin_charge_e": -0.47, "F–Si": {"length_Å": 1.611, "ICOHP_eV": -8.05, "ICOBI": 0.66}}, {"atoms": "1 H, bonded to 1 Ge", "height_over_those_Å": 1.42, "Bader_charge_e": -0.29, "Löwdin_charge_e": 0.0, "H–Ge": {"length_Å": 1.534, "ICOHP_eV": -6.06, "ICOBI": 0.93}}], "lowest_and_highest_added_atom_over_the_starting_top_Å": [1.01, 1.07], "mean_distance_to_the_nearest_like_added_atom_Å": {"H": 11.07, "F": 11.07}, "the_surface's_atoms": [{"atoms": "1 Ge, bonded to 1 H of the added atoms", "rise_Å": -0.36, "Bader_charge_e": [-0.03, 0.09], "change_of_Löwdin_charge_e": 0.18, "back_bonds_an_atom": {"before": 3.0, "kept": 3.0}, "kept_back_bonds": {"to": "Si", "length_Å": [2.468, 2.424], "ICOHP_eV": [-4.84, -5.18], "ICOBI": [0.909, 0.892]}}, {"atoms": "1 Si, bonded to 1 F of the added atoms", "rise_Å": 0.44, "Bader_charge_e": [0.21, 1.12], "change_of_Löwdin_charge_e": 0.47, "back_bonds_an_atom": {"before": 3.0, "kept": 3.0}, "kept_back_bonds": {"to": "Ge", "length_Å": [2.392, 2.414], "ICOHP_eV": [-5.56, -5.36], "ICOBI": [0.984, 0.874]}}], "broken_back_bonds_in_the_cell": 0}, "levels_eV": {"about": "The edges are the highest filled and lowest empty levels on the mesh, from the vacuum over the top face. The whole slab's are often states of its untreated back, so the upper half's take only levels with a third or more of their weight above about the starting slab's middle, and can jump by 1 eV or more as a level crosses that share. They are a thin slab's, which may be surface states, and aren't the bulk's ionisation energy or electron affinity.", "edges": {"r²SCAN+rVV10": {"before": {"whole_slab": [-5.28, -4.82], "upper_half": [-5.28, -4.82]}, "after": {"whole_slab": [-5.33, -4.83], "upper_half": [-5.33, -4.83]}}, "HSE06": {"before": {"whole_slab": [-5.42, -4.61], "upper_half": [-5.42, -4.61]}, "after": {"whole_slab": [-5.5, -4.63], "upper_half": [-5.5, -4.63]}}}, "rise_of_the_vacuum_level_over_the_held_atoms'_potential": {"r²SCAN+rVV10": 0.09, "RPBE": 0.11, "rev-vdW-DF2": 0.11, "HSE06": 0.12}}, "other_structures": {"others_that_r²SCAN+rVV10_relaxed_to_within_0.01_to_0.2_eV_a_cell": 5, "some_with_other_sites_or_bonds (which needn't be the next lowest)": [{"r²SCAN+rVV10_energy_above_this_one_eV_a_cell": 0.07, "added_atoms": "1 F bonded to 1 Si; 1 H bonded to 1 Si. Broken bonds of the surface's own: 0."}, {"r²SCAN+rVV10_energy_above_this_one_eV_a_cell": 0.71, "added_atoms": "1 F bonded to 1 Si; 1 H bonded to 1 Ge and 1 Si. Broken bonds of the surface's own: 1."}]}, "structure": {"about": "Relaxed in r²SCAN+rVV10, in Cartesian Å, and without its 48 deepest atoms.", "cell": [[11.067, 0.0, 0.0], [0.0, 11.067, 0.0], [0.0, 0.0, 29.0]], "added": ["F 10.92 5.60 12.61", "H 8.38 8.11 12.55"], "others": ["Ge 7.91 3.25 11.55", "Ge 3.14 2.21 11.55", "Ge 2.39 8.80 11.49", "Ge 8.82 7.71 11.13", "Si 10.58 6.02 11.09", "Si 6.21 4.78 10.68", "Si 4.84 0.67 10.67", "Si 0.74 10.37 10.64", "Ge 4.08 3.99 10.04", "Ge 6.95 1.50 10.03", "Ge 1.36 7.06 9.98", "Si 9.73 9.58 9.92", "Ge 9.60 4.19 9.89", "Si 4.03 9.70 9.87", "Si 1.51 1.36 9.87", "Si 6.98 6.84 9.82", "Ge 2.72 5.50 8.64", "Si 5.53 8.31 8.64", "Ge 8.33 11.06 8.64", "Si 0.03 2.76 8.60", "Ge 5.55 2.78 8.41", "Si 2.77 11.05 8.38", "Ge 0.01 8.30 8.37", "Si 8.32 5.52 8.36"]}, "beyond_DFT": {"method": "The RPA is exact exchange and the random-phase approximation's correlation on PBEsol's orbitals, in our DFT code, as single points without spin on the r²SCAN+rVV10 structures, and rSE adds renormalised single excitations. The slabs have one shifted k-point, or 2×2 where that needed a large correction, and 10 Å or more of vacuum, and the response a cutoff of 200 eV, with our DFT code's own corrections for the mesh and that cutoff. A 2×2 mesh moved three such energies by at most 2%, and six with large corrections by 1 to 22% (about 0.02 eV at most). 400 eV moved three on Si(100) by about 1%. These values haven't been checked against measurements.", "k_mesh": "1×1", "reaction": "HF(g) → HF(surface, split or whole)", "mean_from_the_starting_surface_eV": {"RPA": -2.45, "RPA+rSE": -2.71}}, "second_code": {"method": "r²SCAN+rVV10 single points on the same structures, in our DFT code and in VASP (600 eV), in eV. Both use one k-point, so they compare the codes and aren't converged values.", "HF(g) → HF(surface, split or whole)": {"our DFT code": -2.64, "VASP": -2.63}, "taking off SiF(g)": {"our DFT code": 5.91, "VASP": 5.91}}, "run_times": ["r²SCAN+rVV10 relaxation of the starting surface in our DFT code, with other functionals' single points (72 atoms): 2,432 s on 16 vCPUs (Intel Xeon).", "r²SCAN+rVV10 relaxations of a gas in our DFT code, with other functionals' single points, 5 runs (1 to 2 atoms): 365 to 1,851 s each on 8 vCPUs (AMD EPYC).", "relaxations with the treatment undone, on the learned potential PET-MAD-S (1.6): 25 s on 16 vCPUs (Intel Xeon 6975P-C).", "r²SCAN+rVV10 relaxations of the surfaces that products leave behind, in our DFT code, with other functionals' single points, 3 runs (71 to 72 atoms): 5,407 to 6,972 s each on 16 vCPUs (AMD EPYC, Intel Xeon).", "HSE06 single points in our DFT code, from r²SCAN+rVV10's states (71 atoms): 4,249 s on 32 vCPUs (AMD EPYC 9755).", "basin hopping on the learned potentials PET-MAD-XS and PET-MAD-S (1.6), 2 runs (74 atoms): 830 to 866 s each on 16 vCPUs (AMD EPYC).", "r²SCAN+rVV10 relaxations of a coverage's candidates in our DFT code, with other functionals' single points, 2 runs (74 atoms): 1,147 to 4,751 s each on 16 vCPUs (AMD EPYC, Intel Xeon 6975P-C).", "relaxations with a learned potential, and not DFT (74 atoms): 1 s on one shared H100.", "HSE06 single points in our DFT code, from r²SCAN+rVV10's states, 2 runs (72 to 74 atoms): 47 to 90 s each on one H100.", "single point with r²SCAN+rVV10 in our DFT code, 3 runs (72 to 74 atoms): 43 to 175 s each on 16 vCPUs (AMD EPYC, AMD EPYC 9755).", "the RPA on PBEsol's orbitals, in our DFT code, 2 runs (72 to 74 atoms): 51 to 54 s each on one H100.", "the RPA on PBEsol's orbitals, in our DFT code (2 atoms): 10 s on one H200."]}